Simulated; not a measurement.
{"formula": "Ag2SnTeSe2", "space_group": "Cmc2_1", "property": "Seebeck coefficient against doping and temperature", "of": {"carriers": "holes"}, "method": {"name": "Boltzmann equation at a constant relaxation time, on r²SCAN's bands with spin–orbit coupling and without rVV10", "program": "The DFT code and BoltzTraP2 26.3.1", "known_error": "In our tests on 18 doped crystals with gaps under 1 eV in r²SCAN, it missed 76 measured coefficients by 24 μV/K in the median, and nine in ten by under 100."}, "notes": ["BoltzTraP2 interpolated the bands from 114 k-points that symmetry leaves distinct, and misses further points near the edges by about 1 meV.", "The undoped values hang on the gap, and the coefficient above all on the assumption that electrons and holes have the same relaxation time. At 300 K they hold only for a perfect crystal, since a real one's defects can outnumber so few carriers.", "Each mass is that of one parabolic band with as many holes and the same conductivity or Seebeck coefficient. Those are of the holes alone, and count the undoped crystal's own among them.", "The values without an axis are for grains of all orientations side by side.", "While one sign of carrier conducts, the coefficient depends on how the relaxation time changes with energy, and not on its length. The second set of values has scattering in proportion to the density of states, which in doped crystals missed measurements by more, nearly always falling short, and sometimes had the wrong sign.", "Doping only moves the Fermi level in the static crystal's bands, which is crude at 10²¹ per cm³. Phonon drag and polarons are left out, and whether the crystal can be so doped or so heated isn't calculated.", "The remaining notes are on the crystal's structure and ground state.", "The ground state's two gaps alone don't show whether spin–orbit coupling has inverted the bands.", "r²SCAN+rVV10 puts Cu's and Ag's filled d levels too high, so such a compound's gap is typically 0.6 to 1.1 eV too narrow, and can close."], "caution": "Some of these results are doubtful; see the notes after them.", "values": {"net_doping_per_cm3": [1e+18, 1e+19, 1e+20, 1e+21], "seebeck_coefficient_microvolt_per_K": {"300 K": [407, 272, 129, 53], "600 K": [-110, 264, 220, 96], "900 K": [-102, 4, 263, 130]}, "seebeck_coefficient_with_scattering_by_density_of_states_microvolt_per_K": {"300 K": [-233, 135, 66, 2], "600 K": [-152, -235, 31, 19], "900 K": [-93, -130, -170, 24]}, "seebeck_coefficient_by_axis_microvolt_per_K": {"a": {"300 K": [395, 299, 132, 34], "600 K": [-165, 186, 207, 77], "900 K": [-149, -91, 227, 121]}, "b": {"300 K": [416, 274, 130, 49], "600 K": [-84, 285, 219, 86], "900 K": [-85, 33, 259, 116]}, "c": {"300 K": [402, 263, 127, 63], "600 K": [-96, 277, 227, 110], "900 K": [-84, 35, 277, 142]}}, "conductivity_over_relaxation_time_1e18_per_ohm_m_s": {"300 K": [0.042, 0.37, 3.1, 23], "600 K": [0.35, 0.37, 2.8, 21], "900 K": [1.2, 0.93, 2.5, 20]}, "conductivity_over_relaxation_time_by_axis_1e18_per_ohm_m_s": {"a": {"300 K": [0.018, 0.16, 1.6, 9.1], "600 K": [0.27, 0.2, 1.4, 8.3], "900 K": [0.95, 0.66, 1.2, 7.7]}, "b": {"300 K": [0.049, 0.44, 3.7, 27], "600 K": [0.35, 0.43, 3.3, 24], "900 K": [1.2, 0.95, 2.9, 21]}, "c": {"300 K": [0.059, 0.52, 4.1, 33], "600 K": [0.43, 0.5, 3.8, 32], "900 K": [1.5, 1.2, 3.5, 30]}}, "undoped_seebeck_coefficient_microvolt_per_K": {"300 K": -261, "600 K": -145, "900 K": -109}, "undoped_seebeck_coefficient_with_scattering_by_density_of_states_microvolt_per_K": {"300 K": -268, "600 K": -129, "900 K": -88}, "undoped_seebeck_coefficient_by_axis_microvolt_per_K": {"a": {"300 K": -301, "600 K": -179, "900 K": -151}, "b": {"300 K": -244, "600 K": -129, "900 K": -94}, "c": {"300 K": -249, "600 K": -136, "900 K": -93}}, "undoped_conductivity_over_relaxation_time_1e18_per_ohm_m_s": {"300 K": 0.032, "600 K": 0.43, "900 K": 1.2}, "undoped_conductivity_over_relaxation_time_by_axis_1e18_per_ohm_m_s": {"a": {"300 K": 0.025, "600 K": 0.35, "900 K": 1.0}, "b": {"300 K": 0.031, "600 K": 0.42, "900 K": 1.2}, "c": {"300 K": 0.04, "600 K": 0.53, "900 K": 1.5}}, "undoped_carriers_of_each_sign_per_cm3": {"300 K": 6.3e+16, "600 K": 1.3e+18, "900 K": 5.6e+18}, "fermi_level_below_the_valence_band_top_eV": {"300 K": [-0.07, 0.0, 0.08, 0.27], "600 K": [-0.18, -0.09, 0.04, 0.25], "900 K": [-0.25, -0.19, -0.02, 0.22]}, "conductivity_mass_in_electron_masses": {"300 K": [0.71, 0.75, 0.9, 1.2], "600 K": [0.92, 0.93, 1.0, 1.3], "900 K": [1.1, 1.1, 1.2, 1.4]}, "seebeck_mass_in_electron_masses": {"300 K": [0.76, 0.82, 1.1, 1.8], "600 K": [1.1, 1.1, 1.2, 1.7], "900 K": [1.4, 1.4, 1.4, 1.7]}, "highest_power_factor_over_relaxation_time_1e10_W_per_m_K2_s": {"300 K": 6.7, "600 K": 20, "900 K": 33}, "doping_at_that_power_factor_per_cm3": {"300 K": 9e+20, "600 K": 8e+20, "900 K": 8e+20}, "seebeck_coefficient_at_that_power_factor_microvolt_per_K": {"300 K": 57, "600 K": 108, "900 K": 141}, "with_a_coefficient_of_at_least_100_microvolt_per_K": {"highest_power_factor_over_relaxation_time_1e10_W_per_m_K2_s": {"300 K": 5.4}, "doping_at_that_power_factor_per_cm3": {"300 K": 2e+20}, "seebeck_coefficient_at_that_power_factor_microvolt_per_K": {"300 K": 100}}, "gap_of_these_bands_eV": 0.18}, "structure": {"cell": {"a": 12.781, "b": 7.557, "c": 7.246}, "sites": [["Ag", "8b", 0.1724, 0.1549, 0], ["Sn", "4a", 0, 0.3161, 0.4534], ["Te", "4a", 0, 0.3271, 0.8446], ["Se", "8b", 0.1682, 0.1672, 0.3611]], "relaxed_in": "r²SCAN+rVV10", "starting_structure": "a calculated one from the Alexandria database"}, "ground_state": {"method": "r²SCAN+rVV10", "program": "dft", "energy_above_hull_meV_per_atom": 61, "magnetic_order": "none"}, "notes_on_the_results": {"notes": ["The undoped crystal's own electrons and holes change the coefficient by 10 μV/K or more up to 10¹⁸ per cm³ at 300 K, up to 10¹⁹ at 600 K and up to 10²⁰ at 900 K, and the second set's often at heavier doping and lower temperature too. Those values, of which some even have their sign reversed, hang on the gap, and on giving electrons and holes the same relaxation time. r²SCAN usually makes a gap too narrow. HSE06 gives these bands a gap of 0.63 eV.", "The bands have a gap of 0.18 eV, against a gap of 0.27 eV without spin–orbit coupling.", "Within 0.3 eV of their top, the valence bands have maxima at Γ (one valley), at Γ (one valley, 0.06 eV lower) and at a point near k = (1, 0.27, 0) (2 valleys, 0.22 eV lower). Here k is in the reciprocal axes of the conventional cell. Valleys with a barrier of under 15 meV between them count as one.", "The highest power factor is sought among the dopings of 10¹⁷ to 10²¹ per cm³ that give the coefficient the carriers' own sign, and leave the Fermi level within 0.5 eV of the gap. At 300 K its coefficient is under 100 μV/K in size, so the carriers' own conduction of heat would leave a poor thermoelectric."]}, "run_times": {"this_property": ["r²SCAN single point, 2 runs (12 atoms): 8 s (36 k-points) and 26 s (5×5×5 k-mesh) on 4 vCPUs.", "r²SCAN single point with band energies, 3 runs (12 atoms, 72 k-points): from 17 s (bands at 4 k-points) to 1.8 min (bands at 76 k-points) on 4 vCPUs (Intel Xeon), summing to 2.4 min.", "r²SCAN+SOC single point with band energies, 4 runs (12 atoms, 60 k-points): from 37 s (bands at 27 k-points) to 61 s (bands at 64 k-points) on 16 vCPUs (AMD EPYC), summing to 2.9 min.", "BoltzTraP2, band interpolation and Boltzmann transport (12 atoms, 14 bands, 114 irreducible k-points): 12 s on 4 vCPUs (AMD EPYC).", "BoltzTraP2, band interpolation and search for valleys (12 atoms, 14 bands, 114 irreducible k-points): 9 s on 4 vCPUs (AMD EPYC).", "Together these used 60 vCPU-minutes."]}}